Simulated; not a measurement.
{"formula": "Ag2HgSiSeS3", "space_group": "Cm", "property": "effective masses", "method": {"name": "r²SCAN without spin–orbit coupling or phonons, as the bare bands' conductivity masses, averaged over each edge's carriers at 300 K", "program": "The DFT code and BoltzTraP2 26.3.1"}, "notes": ["A carrier's mass is the harmonic mean over directions.", "The distance to the next band is the least at one k-point, among the states within 0.1 eV of the edge.", "Coordinates of k are in the reciprocal axes of the conventional cell.", "The remaining notes are on the crystal's structure and ground state.", "r²SCAN puts Cu's and Ag's filled d levels too high, so such a compound's gap is typically 0.6 to 1.1 eV too narrow, and can close."], "caution": "Some of these results are doubtful; see the notes after them.", "structure": {"cell": {"a": 8.042, "b": 7.892, "c": 7.047, "beta": 124.17}, "sites": [["Ag", "4b", 0, 0.224, 0], ["Hg", "2a", 0.4661, 0, 0.4937], ["Si", "2a", 0.9671, 0, 0.4787], ["Se", "2a", 0.3108, 0, 0.7363], ["S", "2a", 0.8576, 0, 0.6928], ["S", "4b", 0.3717, 0.2834, 0.2589]], "relaxed_in": "r²SCAN", "starting_structure": "a calculated one from the Open Quantum Materials Database"}, "values": {"electron_mass_mₑ": 0.19, "electron_masses_by_direction_mₑ": {"at 3° from a": 0.16, "along b": 0.19, "at 3° from the normal to the ab plane": 0.26}, "electron_density_of_states_mass_mₑ": 0.19, "effective_density_of_conduction_states_at_300_K_per_cm3": 2e+18, "conduction_bottom_at": "Γ", "distance_to_the_next_conduction_band_eV": 2.06, "hole_mass_mₑ": 1.0, "hole_masses_by_direction_mₑ": {"along b": 0.55, "at 5° from a": 1.1, "at 5° from the normal to the ab plane": 7.2}, "hole_density_of_states_mass_mₑ": 2.3, "effective_density_of_valence_states_at_300_K_per_cm3": 8.7e+19, "valence_top_at": "near k = (0.93, 0, −0.3)", "distance_to_the_next_valence_band_eV": 0.43}, "ground_state": {"method": "r²SCAN", "program": "dft", "energy_above_hull_meV_per_atom": 29, "magnetic_order": "none"}, "notes_on_the_results": {"notes": ["The gap of these bands, 0.69 eV, is well under HSE06's with spin–orbit coupling, 1.33, so a light band's mass is probably too light."], "on_the_method": {"known_error": "These bands' gap is far from HSE06's, which our tests don't cover, and a light band's mass can then be off by a factor of two or more."}}, "run_times": {"this_property": ["r²SCAN single point with band energies, 2 runs (8 atoms, 128 k-points): 15 s (bands at 1 k-point) and 39 s (bands at 89 k-points) on 4 vCPUs (AMD EPYC).", "r²SCAN single point with band energies, 4 runs (8 atoms, 128 k-points): from 14 s to 25 s (both of those: bands at 320 k-points) on 16 vCPUs, summing to 78 s.", "BoltzTraP2, band interpolation and Boltzmann transport (8 atoms, 3 bands, 595 irreducible k-points): 9 s on 4 vCPUs (AMD EPYC).", "Together these used 25 vCPU-minutes."]}}